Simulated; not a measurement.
{"material": "amorphous HfAl₂O₅", "defect": "Sn in place of Hf", "method": "These results are calculated by density functional theory, in the hybrid HSE06 unless a key names another functional. The film is modelled by 6 periodic cells, with no surface, which were chosen from 8 for a low energy and a wide gap. First the learned potential PET-MAD-S 1.6 quenched them from the melt at about 70 K/ps, with springs to keep hot anions from pairing. r²SCAN then aged each by keeping whichever of over 100 local disturbances lowered it, and r²SCAN+rVV10 relaxed it to zero stress. Plain r²SCAN then relaxed its atoms once more. Each site is a random Hf atom of a cell. The film only relaxes about the defect, and isn't melted or annealed with it, so an impurity that was there during growth may be bonded otherwise. Our plane-wave PAW DFT code relaxed each charge at fixed volume and spin, first in r²SCAN (500 eV) from distorted starts and from the neighbouring charges' structures, and then in HSE06 (450 eV) from the best of those, at the k-point (¼, ¼, ¼), with Γ too for the band edges. Spin–orbit coupling and zero-point motion are left out. Charged cells have Kumagai and Oba's correction, and vertical levels that of Gake et al., both in our own code, with the film's dielectric constants from perturbation theory in r²SCAN, at Γ in one to three of its cells.", "known_error": "In our tests, mostly on vacancies, H and main-group guests in oxides and nitrides, a site's thermodynamic level in HSE06 moved by 0.05 eV in VASP at the same structures (root mean square), by 0.2 in a cell four times as large, and by 0.2 with 60% more starts, which moved a mean of six sites by 0.1. Most hardly moved, and a few by 1 eV or more. Those starts moved HSE06's vertical levels by 0.4 eV, and formation energies in both HSE06 and r²SCAN by 0.2, apart from two sites in Si₃N₄. Where we compared them, HSE06's gaps of such cells lay from about 1.5 eV under measured ones (SiO₂ and AlN) to about 1 over (Nb₂O₅), so whether a level near an edge is in a real film's gap isn't settled.", "check_against_measurements": "In HSE06, eleven vertical levels in amorphous oxides were 0.9 eV from measured absorption, photoemission and detrapping energies (root mean square), which misses our bar of 0.6, though an absorption also has the attraction that these leave out. The error in a change was 1.2 eV, against 2.1 for predicting none. HSE06's thermodynamic levels in two silicate glasses failed against redox potentials in melts: under 80% of pairs were in order, and changes were worse than predicting none. A melt compensates each charge and these cells don't, and the errors follow the defect's charge, by about 1 eV for each unit.", "definitions": "A level is the Fermi level at which two relaxed charges are equal in energy, whatever barrier lies between them. A vertical level keeps the atoms of its first charge, and has no attraction between electron and hole. Each method's edges are its own highest filled and lowest empty levels of the same cell with nothing added. They can be tail states, and they and the film's own traps can lie on the miscoordinated atoms that a fast quench leaves. U is the level at which a charge gains an electron less that at which it loses one. It is given only at sites where every carrier is on or beside the defect, and the spin on the Sn changes in both steps with no bond between anions made or broken, so its mean needn't be the difference of the mean levels. A carrier counts as spread if under about half of it lies in a sphere of 15 atoms' volume. So small a cell can't hold a shallow, hydrogen-like state. A state with no unpaired electron is spin-restricted. Each method has its own state of each charge, which is the lowest that it found, except that one with a spread carrier has to be 0.7 eV lower to count, and one with a carrier trapped elsewhere 0.5 eV. Charges that weren't tried can be lower, as the film itself can trap further carriers. A bond is any contact within 0.45 Å of the covalent radii's sum that no third atom bridges at over 80°. Formation energies have the Fermi level at the method's own valence edge, and exchange atoms with grey Sn and hcp Hf. They leave out what the glass itself gained, where undoing the defect shows a gain. If the Sn held all the change, its formal valence would be the charge plus 4. An atom's spin or share is that in its Voronoi cell.", "charges_tried": ["+1", "0", "−1", "−2"], "site": "1 of 6", "place_angstrom": [1.59, 10.29, 7.63], "bonds_of_the_Hf_that_was_there_in_r2scan": "O at 2.04, O at 2.10, O at 2.11, O at 2.12, O at 2.25, O at 2.25, O at 2.40 Å", "the_host_cells_atoms_by_number_of_bonds_in_r2scan": {"Al": {"4": 7, "5": 19, "6": 2}, "Hf": {"5": 1, "6": 4, "7": 8, "8": 1}, "O": {"2": 2, "3": 48, "4": 20}}, "structure_before_relaxing_made_from_the_r2scan_host": {"lattice_angstrom": [[10.701, 0.429, -0.087], [0.432, 10.55, 0.058], [-0.091, 0.06, 11.03]], "positions_angstrom": {"Al1": [8.18, 1.33, 3.96], "Al2": [1.84, 8.14, 5.42], "Al3": [6.03, 7.65, 1.26], "Al4": [7.5, 6.1, 3.25], "Al5": [4.05, 1.26, 1.24], "Al6": [1.04, 1.0, 4.58], "Al7": [5.02, 3.07, 10.17], "Al8": [5.67, 1.06, 7.17], "Al9": [3.54, 5.79, 11.49], "Al10": [9.41, 4.62, 0.32], "Al11": [4.93, 4.91, 3.36], "Al12": [7.87, 7.43, 9.69], "Al13": [9.04, 1.75, 6.68], "Al14": [6.92, 3.25, 7.72], "Al15": [5.75, 8.58, 8.24], "Al16": [3.57, 0.97, 8.9], "Al17": [7.53, 7.32, 6.59], "Al18": [1.52, 2.68, 6.97], "Al19": [4.56, 9.72, 5.93], "Al20": [3.55, 9.8, 3.42], "Al21": [8.38, 9.15, 2.15], "Al22": [6.75, 5.09, 10.49], "Al23": [5.56, 7.41, 4.66], "Al24": [1.27, 4.99, 5.55], "Al25": [7.17, 3.0, 2.05], "Al26": [10.53, 2.21, 2.16], "Al27": [9.54, 9.46, 4.95], "Al28": [5.02, 1.67, 4.08], "Hf29": [3.28, 8.94, -0.15], "Hf30": [6.68, 10.73, 10.71], "Hf31": [8.6, 4.65, 5.59], "Hf32": [10.26, 10.85, 10.45], "Hf33": [10.01, 4.77, 8.39], "Hf34": [0.98, 8.99, 2.26], "Hf35": [10.34, 6.63, 2.71], "Hf36": [1.98, 3.88, 2.41], "Hf37": [4.54, 4.37, 6.23], "Hf38": [2.85, 7.07, 8.22], "Hf39": [10.35, 7.93, 7.48], "Hf40": [1.39, 2.87, 10.62], "Hf41": [0.49, 6.99, 10.68], "O42": [7.77, 4.12, 0.75], "O43": [2.21, -0.12, 9.38], "O44": [5.91, 6.91, 2.87], "O45": [2.28, 8.47, 3.8], "O46": [3.92, 5.57, 7.66], "O47": [8.78, 2.19, 2.43], "O48": [4.36, 7.45, 0.81], "O49": [1.09, 3.23, 8.57], "O50": [11.25, 6.41, 8.71], "O51": [6.91, 9.18, 9.52], "O52": [6.84, 9.27, 1.28], "O53": [7.34, 1.5, 7.35], "O54": [7.25, 6.62, 4.98], "O55": [9.96, 6.26, 0.68], "O56": [0.4, 1.39, 6.24], "O57": [4.9, 4.82, 10.82], "O58": [1.22, 8.4, 8.51], "O59": [2.63, 2.28, 1.32], "O60": [0.47, 9.01, 6.15], "O61": [5.11, 2.75, 7.21], "O62": [5.61, 2.14, 0.77], "O63": [2.95, 10.68, 4.95], "O64": [8.56, 2.8, 5.08], "O65": [6.7, 4.52, 6.45], "O66": [4.15, 0.7, 2.89], "O67": [4.6, 5.9, 4.83], "O68": [1.1, 2.42, 3.57], "O69": [1.18, 7.02, 1.69], "O70": [2.02, 4.62, 0.33], "O71": [8.42, 10.05, 3.61], "O72": [3.07, 8.68, 6.64], "O73": [6.48, 3.74, 9.33], "O74": [4.26, 8.16, 9.1], "O75": [5.04, 10.22, 7.71], "O76": [9.79, 9.53, 1.17], "O77": [8.03, 0.95, 10.65], "O78": [5.19, 0.65, 5.5], "O79": [3.66, 5.06, 2.17], "O80": [6.91, 6.78, 0.01], "O81": [4.58, 10.53, 11.15], "O82": [8.78, 3.42, 7.53], "O83": [1.17, 5.21, 3.82], "O84": [10.11, 3.74, 10.13], "O85": [3.32, 2.5, 9.88], "O86": [9.06, 6.25, 7.04], "O87": [5.36, 1.34, 9.22], "O88": [10.69, 4.52, 6.23], "O89": [0.11, 0.19, 3.27], "O90": [10.96, 1.52, 0.46], "O91": [6.58, 1.87, 3.36], "O92": [1.4, 6.61, 6.29], "O93": [8.47, 5.59, 9.7], "O94": [8.94, 0.54, 5.42], "O95": [8.76, 8.59, 6.32], "O96": [2.52, 6.86, 10.29], "O97": [2.85, 9.69, 1.76], "O98": [2.57, 1.3, 7.43], "O99": [10.47, 8.35, 3.78], "O100": [6.9, 7.16, 8.23], "O101": [4.43, 3.36, 4.22], "O102": [6.62, 4.52, 2.99], "O103": [9.51, 8.24, 9.44], "O104": [2.5, 3.84, 6.05], "O105": [8.4, 7.4, 2.43], "O106": [5.84, 8.25, 6.37], "O107": [10.1, 0.73, 8.36], "O108": [1.08, 8.97, 11.05], "O109": [10.76, 3.94, 1.51], "O110": [9.09, 5.32, 3.73], "O111": [4.79, 8.92, 4.29], "Sn112": [1.59, 10.29, 7.63]}}, "gap_in_hse06_ev": 5.98, "gap_in_r2scan_ev": 4.72, "levels": [{"charges": "+1/0", "above_valence_edge_in_hse06_ev": 1.17, "below_conduction_edge_in_hse06_ev": 4.81, "above_valence_edge_in_r2scan_ev": 0.41, "notes_on_hse06": ["Here a carrier lies mainly on the film's atoms beyond the defect's first neighbours at charge +1, in a trap that the film has anyway or that the defect made."]}, {"charges": "0/−1", "above_valence_edge_in_hse06_ev": 4.13, "below_conduction_edge_in_hse06_ev": 1.85, "above_valence_edge_in_r2scan_ev": 3.26}, {"charges": "−1/−2", "above_valence_edge_in_hse06_ev": 3.85, "below_conduction_edge_in_hse06_ev": 2.13, "above_valence_edge_in_r2scan_ev": 3.03}, {"charges": "0/−2", "above_valence_edge_in_hse06_ev": 3.99, "below_conduction_edge_in_hse06_ev": 1.99, "above_valence_edge_in_r2scan_ev": 3.15}], "vertical_levels": [{"from_charge": "0", "to_charge": "−1", "above_valence_edge_in_hse06_ev": 5.77, "below_conduction_edge_in_hse06_ev": 0.21}, {"from_charge": "−1", "to_charge": "0", "above_valence_edge_in_hse06_ev": 2.61, "below_conduction_edge_in_hse06_ev": 3.37}, {"from_charge": "−1", "to_charge": "−2", "above_valence_edge_in_hse06_ev": 5.3, "below_conduction_edge_in_hse06_ev": 0.68}, {"from_charge": "−2", "to_charge": "−1", "above_valence_edge_in_hse06_ev": 2.2, "below_conduction_edge_in_hse06_ev": 3.78}], "u_by_charge_in_hse06_ev": {"−1": -0.28}, "states_in_hse06": [{"charge": "+1", "unpaired_electrons": 1, "carriers": "some trapped elsewhere in the film", "lowest_of_the_charges_tried_at_fermi_levels": "below 1.17 eV", "formation_energy_in_r2scan_ev": 5.86, "correction_included_in_hse06_ev": 0.02, "bonds_of_the_added_Sn": "O at 2.08, O at 2.09, O at 2.12, O at 2.13, O at 2.19, O at 2.24, O at 2.25 Å", "atoms_with_most_spin": [{"atom": "O64", "spin": 0.81, "from_the_added_atom_angstrom": 5.0, "bonds": "Al at 1.86, Hf at 2.06 Å"}], "other_minima": [{"uncorrected_energy_over_this_in_hse06_ev": 0.48, "unpaired_electrons": 1}, {"uncorrected_energy_over_this_in_hse06_ev": 1.25, "unpaired_electrons": 1, "carriers": "on or beside the defect"}], "unpaired_electrons_tried_in_either_method": [1], "starts": {"HSE06": 3, "r²SCAN": 8}, "largest_force_ev_per_angstrom": 0.037, "relaxed_positions_of_atoms_that_moved_over_0.15_angstrom": {"Al13": [9.01, 1.5, 7.09], "Al16": [3.56, 0.9, 9.1], "Al18": [1.67, 2.59, 7.04], "Al27": [9.57, 9.59, 5.02], "O43": [2.09, -0.08, 9.47], "O53": [7.28, 1.45, 7.48], "O56": [0.57, 1.35, 6.28], "O64": [8.83, 2.91, 4.67], "O82": [8.79, 3.33, 7.39], "O94": [8.87, 0.75, 5.5], "O98": [2.71, 1.24, 7.52]}}, {"charge": "0", "unpaired_electrons": 0, "lowest_of_the_charges_tried_at_fermi_levels": "above 1.17 eV and below 3.99 eV", "formation_energy_in_r2scan_ev": 6.27, "bonds_of_the_added_Sn": "O at 2.06, O at 2.08, O at 2.09, O at 2.11, O at 2.23, O at 2.28, O at 2.35 Å", "unpaired_electrons_tried_in_either_method": [0], "starts": {"HSE06": 1, "r²SCAN": 9}, "largest_force_ev_per_angstrom": 0.031}, {"charge": "−1", "unpaired_electrons": 1, "carriers": "on or beside the defect", "formation_energy_in_r2scan_ev": 9.53, "correction_included_in_hse06_ev": 0.24, "bonds_of_the_added_Sn": "O at 2.08, O at 2.13, O at 2.19, O at 2.21, O at 2.38 Å", "atoms_with_most_spin": [{"atom": "Sn112", "spin": 0.43}, {"atom": "O98", "spin": 0.11, "from_the_added_atom_angstrom": 2.2, "bonds": "Al at 1.76, Al at 1.77, Sn at 2.21 Å"}], "unpaired_electrons_tried_in_either_method": [1], "starts": {"HSE06": 1, "r²SCAN": 11}, "largest_force_ev_per_angstrom": 0.045, "relaxed_positions_of_atoms_that_moved_over_0.15_angstrom": {"O43": [2.23, 0.05, 9.51], "O60": [0.41, 8.86, 6.07], "O72": [3.24, 8.43, 6.54]}}, {"charge": "−2", "unpaired_electrons": 0, "carriers": "on or beside the defect", "lowest_of_the_charges_tried_at_fermi_levels": "above 3.99 eV", "formation_energy_in_r2scan_ev": 12.56, "correction_included_in_hse06_ev": 0.67, "bonds_of_the_added_Sn": "O at 2.24, O at 2.28, O at 2.42, O at 2.44, O at 2.48 Å", "unpaired_electrons_tried_in_either_method": [0, 2], "starts": {"HSE06": 1, "r²SCAN": 20}, "largest_force_ev_per_angstrom": 0.014, "relaxed_positions_of_atoms_that_moved_over_0.15_angstrom": {"Al1": [8.11, 1.37, 4.09], "Al6": [1.21, 1.03, 4.62], "Al8": [5.29, 1.18, 7.24], "Al13": [8.78, 1.46, 7.12], "Al16": [3.46, 1.14, 9.26], "Al18": [1.93, 2.6, 7.07], "Al25": [7.32, 3.07, 2.19], "Hf33": [10.02, 4.64, 8.32], "Hf37": [4.57, 4.54, 6.24], "Hf40": [1.35, 2.65, 10.59], "O43": [1.85, 0.61, 9.87], "O47": [8.86, 2.21, 2.61], "O50": [11.15, 6.25, 8.75], "O53": [7.08, 1.45, 7.47], "O56": [0.77, 1.56, 6.22], "O58": [1.18, 8.17, 8.63], "O60": [0.42, 8.86, 6.14], "O61": [5.16, 2.94, 7.16], "O64": [8.06, 2.9, 4.99], "O65": [6.71, 4.76, 6.59], "O72": [3.24, 8.36, 6.48], "O74": [4.2, 8.35, 9.11], "O75": [5.18, 10.07, 7.58], "O81": [4.49, 10.59, 11.03], "O82": [8.71, 3.29, 7.49], "O85": [3.35, 2.77, 9.97], "O88": [10.53, 4.57, 6.13], "O90": [10.85, 1.47, 0.62], "O91": [6.55, 1.81, 3.21], "O94": [8.99, 0.67, 5.56], "O98": [3.17, 1.48, 7.56], "O106": [5.89, 8.06, 6.34], "O107": [9.79, 0.69, 8.41]}}]}